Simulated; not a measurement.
{"formula": "YScWO6", "space_group": "P-31c", "property": "electric field gradients and quadrupole couplings", "method": {"name": "r²SCAN", "program": "dft", "known_error": "In our tests on 74 crystals, 83 quadrupole couplings of various elements lay typically 10% from the measured ones, and within 25% four times in five, though small ones can be far off."}, "notes": ["The gradients are for atoms at rest. Vzz is the tensor's principal value of largest size. A coupling is the size of eQVzz/h, for the isotope's tabulated quadrupole moment Q (Stone, IAEA, INDC(NDS)-0833, 2021).", "Spin–orbit coupling is left out, which can move the gradients at and beside W. In our tests it moved some heavy elements' by next to nothing, and Bi's in Bi₂Se₃ by over half.", "We haven't compared a gradient at W with measurement, so the known error doesn't cover it.", "The remaining notes are on the crystal's structure and ground state.", "In a wide-gap oxide of Ti, V, Nb, Ta, Mo or W, the gap in r²SCAN is typically 0 to 15% below the measured edge of absorption, by our tests.", "With spin–orbit coupling a gap in r²SCAN is usually too narrow, so it needn't be nearer the real one than the gap without."], "caution": "Some of these results are doubtful; see the notes after them.", "structure": {"cell": {"a": 5.259, "c": 9.581}, "sites": [["Y", "2b", 0, 0, 0], ["Sc", "2c", "1/3", "2/3", 0.25], ["W", "2d", "2/3", "1/3", 0.25], ["O", "12i", 0.0248, 0.3685, 0.6385]], "relaxed_in": "r²SCAN", "starting_structure": "a calculated one from the Alexandria database"}, "values": {"sites": {"Y": {"Vzz_1e21_V_per_m2": -0.23, "asymmetry": 0.0}, "Sc": {"Vzz_1e21_V_per_m2": 1.76, "asymmetry": 0.0, "Vzz_axis": "along c", "isotope": "45Sc", "quadrupole_coupling_size_MHz": 9.36, "highest_NQR_line_MHz": 2.01}, "W": {"Vzz_1e21_V_per_m2": 6.86, "asymmetry": 0.0}, "O": {"Vzz_1e21_V_per_m2": 1.39, "asymmetry": 0.86, "isotope": "17O", "quadrupole_coupling_size_MHz": 0.86, "highest_NQR_line_MHz": 0.233}}}, "ground_state": {"method": "r²SCAN", "program": "dft", "energy_above_hull_meV_per_atom": 33, "magnetic_order": "none"}, "notes_on_the_results": {"notes": ["Where the asymmetry is near 1, Vzz's sign and axis say little."]}, "run_times": {"this_property": ["r²SCAN single point with electric field gradients (18 atoms, 196 k-points): 13 s on 4 vCPUs (AMD EPYC)."]}}